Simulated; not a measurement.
{"material": "amorphous SiO₂/largely crystalline HfO₂ with an oxide layer of 50% Sc and 50% Y", "family": "dipole layers between amorphous silica and largely crystalline hafnia", "design": {"dopant": "Y", "codopant": "Sc", "share": 50}, "added_cations_1e14_per_cm2": {"Sc": 3.63, "Y": 3.63}, "method": "Learned potentials made this structure. NEP89 quenched the two films, and PET-MAD relaxed them, and then, with every mass set to 25 u, melted the middle of the stack at 5000 K, held it at 3200 K for 4.5 ps, cooled it to 1400 K in 9 ps and then to 100 K, and relaxed it. r²SCAN at 500 eV (PAW, Γ point, dipole correction) then relaxed it for up to 12 steps, towards 0.12 eV/Å. Atoms tagged 0 stayed where the potentials put them, and those tagged 2 moved as one body. The undoped stacks' and crystalline oxides' values were calculated beforehand in the DFT code, with the same PAW files. A threshold shift is the vacuum step of a blank, which is the same stack with a layer of HfO₂, less this stack's.", "check_against_measurements": "This method missed its check: for six elements, differences between mean shifts were 0.32 V off, where 0.25 was allowed and predicting no change gives 0.44. That supports a large change's direction, and not its size. The other quantities are unchecked. Measured with Sc alone, in other stacks: −0.05 V for a whole film of its oxide, with fixed charge taken out (Adachi et al., ECS Transactions 11(4), 157, 2007). Measured with Y alone, in other stacks: −0.14 V for 0.1 nm of its oxide, and −0.22 V for 0.7 nm (Zheng et al., IEEE Transactions on Electron Devices, 2022).", "limits": "There is no silicon channel, gate metal or fixed charge, and the layer was put at the interface by hand. The potentials have no explicit long-range electrostatics. PET-MAD's energies favour large dipoles more than r²SCAN's do, so it probably exaggerates differences between layers. The slab's free faces can set its gap. The melt's height is fixed by an assumed volume for each oxide, which the added thickness mostly repeats.", "note": "This is one small glass. Its step scatters from glass to glass by 0.6 to 1.2 V, depending on the layer, so only the mean of many is a prediction. A state's shares are as the DFT code divides it among the atoms, and another division would give other shares.", "zero_of_the_shifts": "The blank only adds HfO₂ to HfO₂, which should shift nothing, yet its vacuum step lies 0.26 ± 0.05 V from that of the stack with no layer, for an unknown cause. So the zero of these shifts is unsure by about that much, and those from the blank were mostly more negative than the measured ones.", "threshold_shift_of_all_cells_V": {"mean": -0.287, "standard_error": 0.081, "cells": 128, "mean_from_the_stack_with_no_layer": -0.023}, "r2SCAN": {"vacuum_step_hafnia_less_silica_eV": -1.422, "slab_gap_eV": 4.305, "highest_filled_state_shares": {"O": 0.96, "Si": 0.0, "Hf": 0.04, "Y": 0.0, "Sc": 0.0}, "lowest_empty_state_shares": {"O": 0.49, "Si": 0.02, "Hf": 0.13, "Y": 0.17, "Sc": 0.2}, "threshold_shift_V": 0.192, "largest_force_left_eV_per_angstrom": 0.041, "dopants": {"Sc": {"effective_coordination_number": 4.13, "oxygen_bond_angstrom": 2.016, "share_of_its_oxygens_on_Si": 0.65, "share_of_its_oxygens_on_Hf": 0.41}, "Y": {"effective_coordination_number": 5.34, "oxygen_bond_angstrom": 2.237, "share_of_its_oxygens_on_Si": 0.4, "share_of_its_oxygens_on_Hf": 0.6}}, "Si_O_Si_bridges": 41, "oxygens_on_one_Si": 14, "O_O_bonds": 0}, "structure_from_the_learned_potentials": {"cell_angstrom": [10.5, 10.5, 29.0], "elements": "O Si O O Si Si O O O O O Si O Si O Si O O Si O O O O Si Si O Si O Si O Si O O O Si Si O O Si O O O Si O Si O Si Si Si O O O Si Si O O O Si O O O O O O O Si O O O O O O O O O Hf Hf O O O O O O O O Hf O O O O O O O Hf O O O O O O Hf Hf O O O O Hf O Hf Hf O O O Hf Hf O O O O Hf O O O Hf O Hf O O O Hf Hf Hf O Hf O Hf O Hf Hf Hf Hf O O Hf O Y O Sc O O O O O O Y Sc Sc O O O Y Y Sc O", "tags": "10000011001001100010110110111100101010111001000100110000111000100000101021221112222212211222121221111221111112211112122111212222222222111122111111111111111111111111", "positions_angstrom": [[8.389, 9.405, 9.641], [5.124, 1.172, 6.232], [5.323, 3.706, 8.57], [8.865, 1.651, 5.935], [7.66, 2.62, 6.454], [10.136, 1.412, 6.905], [5.331, 1.364, 12.727], [2.875, 0.4, 10.649], [8.237, 4.099, 6.202], [4.528, 6.225, 8.576], [4.684, 3.754, 14.33], [8.641, 9.618, 8.062], [7.549, 8.554, 5.21], [3.217, 3.291, 13.882], [1.242, 0.085, 12.631], [0.167, 6.698, 8.596], [8.772, 8.165, 7.36], [3.753, 8.69, 9.037], [2.684, 9.824, 9.344], [9.89, 0.076, 7.784], [1.493, 3.082, 9.936], [2.906, 3.313, 12.278], [0.75, 8.021, 7.8], [0.16, 6.366, 11.659], [5.926, 4.776, 14.558], [2.434, 0.303, 8.096], [7.194, 8.827, 10.612], [7.702, 7.962, 11.833], [2.257, 4.064, 10.953], [3.474, 4.578, 10.07], [5.025, 7.752, 8.621], [9.002, 6.321, 5.392], [6.153, 1.964, 10.316], [10.246, 2.674, 7.934], [1.158, 0.122, 11.014], [6.013, 2.256, 8.767], [0.809, 7.48, 12.606], [3.163, 4.462, 7.173], [10.468, 2.607, 9.606], [8.392, 7.058, 14.825], [6.323, 10.071, 11.173], [3.552, 1.296, 5.852], [1.809, 5.321, 6.87], [2.989, 1.695, 14.24], [9.44, 5.14, 6.42], [1.423, 5.681, 8.424], [2.34, 0.419, 6.486], [0.68, 3.579, 15.307], [8.935, 7.883, 5.752], [7.305, 10.165, 7.338], [1.304, 9.285, 10.075], [2.13, 4.163, 14.744], [4.047, 4.688, 8.565], [1.264, 8.144, 6.251], [5.156, 1.198, 7.87], [0.493, 4.634, 6.15], [6.184, 7.929, 9.702], [6.526, 1.116, 11.67], [9.401, 3.434, 10.413], [9.471, 5.82, 7.898], [0.996, 1.225, 6.08], [10.416, 8.448, 5.347], [9.342, 5.672, 12.335], [2.024, 6.709, 6.004], [6.22, 2.295, 5.742], [6.49, 9.203, 6.289], [7.465, 2.416, 8.058], [5.609, 8.139, 7.145], [10.332, 6.91, 10.146], [2.268, 9.375, 5.964], [0.088, 1.097, 10.338], [5.518, 10.246, 5.555], [4.332, 5.027, 23.74], [3.018, 5.225, 19.586], [6.817, 10.276, 21.972], [8.292, 3.276, 23.359], [9.43, 6.909, 19.65], [2.949, 8.332, 19.117], [0.023, 4.842, 16.101], [1.567, 3.273, 21.973], [4.334, 8.525, 23.736], [6.814, 3.277, 21.976], [9.539, 3.285, 21.772], [4.335, 1.526, 23.737], [7.215, 4.453, 13.642], [5.702, 5.027, 22.266], [4.292, 10.278, 21.779], [5.47, 6.732, 18.108], [0.22, 1.408, 20.103], [1.567, 6.773, 21.975], [1.892, 1.521, 23.787], [9.587, 1.528, 23.725], [0.977, 2.21, 16.176], [0.453, 5.024, 22.258], [8.19, 7.033, 17.729], [7.146, 8.527, 23.788], [1.891, 5.021, 23.788], [2.807, 10.494, 17.79], [7.844, 3.173, 18.072], [5.36, 10.447, 18.078], [1.398, 1.581, 18.371], [0.456, 8.522, 22.256], [4.288, 6.778, 21.781], [5.488, 4.981, 20.068], [5.434, 8.608, 20.025], [7.905, 10.357, 18.102], [6.753, 1.52, 18.628], [0.495, 7.921, 15.812], [9.563, 6.672, 16.259], [0.457, 1.522, 22.255], [7.147, 1.525, 23.786], [5.978, 8.705, 16.305], [8.175, 1.527, 20.025], [6.751, 8.665, 18.282], [3.981, 3.266, 19.627], [1.892, 8.524, 23.787], [1.741, 10.012, 15.558], [6.816, 6.776, 21.977], [1.569, 10.274, 21.97], [9.205, 3.342, 19.7], [0.367, 6.968, 18.105], [8.162, 5.161, 19.584], [9.585, 5.028, 23.732], [9.401, 10.23, 19.659], [9.587, 8.525, 23.728], [8.293, 6.774, 23.36], [4.287, 3.282, 21.782], [9.539, 6.777, 21.771], [7.145, 5.026, 23.79], [3.037, 3.272, 23.366], [8.293, 10.275, 23.357], [5.704, 1.526, 22.265], [9.542, 10.277, 21.771], [3.039, 10.272, 23.363], [8.139, 8.505, 19.815], [6.599, 4.83, 18.278], [2.881, 1.46, 19.877], [4.187, 6.821, 19.707], [3.039, 6.772, 23.366], [5.705, 8.527, 22.265], [3.984, 10.264, 19.576], [5.406, 1.482, 20.154], [0.132, 5.08, 20.133], [1.527, 8.778, 17.46], [6.17, 5.014, 16.181], [8.88, 3.4, 12.485], [5.385, 3.153, 18.201], [5.135, 7.014, 16.028], [3.271, 7.942, 16.217], [7.93, 1.519, 12.279], [0.24, 10.239, 18.052], [1.287, 5.18, 11.548], [5.519, 6.312, 14.126], [2.656, 3.18, 18.087], [4.15, 10.054, 15.978], [3.673, 0.469, 12.636], [7.669, 6.554, 13.139], [0.058, 3.165, 18.32], [10.426, 2.884, 14.036], [0.137, 8.568, 20.178], [1.312, 4.912, 18.288], [1.974, 8.242, 14.176], [1.053, 0.992, 14.542], [3.814, 9.458, 13.838]]}, "structure_after_r2SCAN": {"cell_angstrom": [10.5, 10.5, 29.0], "elements": "O Si O O Si Si O O O O O Si O Si O Si O O Si O O O O Si Si O Si O Si O Si O O O Si Si O O Si O O O Si O Si O Si Si Si O O O Si Si O O O Si O O O O O O O Si O O O O O O O O O Hf Hf O O O O O O O O Hf O O O O O O O Hf O O O O O O Hf Hf O O O O Hf O Hf Hf O O O Hf Hf O O O O Hf O O O Hf O Hf O O O Hf Hf Hf O Hf O Hf O Hf Hf Hf Hf O O Hf O Y O Sc O O O O O O Y Sc Sc O O O Y Y Sc O", "tags": "10000011001001100010110110111100101010111001000100110000111000100000101021221112222212211222121221111221111112211112122111212222222222111122111111111111111111111111", "positions_angstrom": [[8.368, 9.468, 9.636], [5.124, 1.172, 6.232], [5.323, 3.706, 8.57], [8.865, 1.651, 5.935], [7.66, 2.62, 6.454], [10.136, 1.412, 6.905], [5.288, 1.409, 12.718], [2.808, 0.419, 10.612], [8.237, 4.099, 6.202], [4.528, 6.225, 8.576], [4.533, 3.852, 14.237], [8.641, 9.618, 8.062], [7.549, 8.554, 5.21], [3.08, 3.342, 13.828], [1.148, 0.074, 12.572], [0.167, 6.698, 8.596], [8.772, 8.165, 7.36], [3.753, 8.69, 9.037], [2.666, 9.812, 9.33], [9.89, 0.076, 7.784], [1.448, 3.073, 9.9], [2.797, 3.271, 12.221], [0.75, 8.021, 7.8], [0.055, 6.347, 11.618], [5.754, 4.905, 14.397], [2.434, 0.303, 8.096], [7.166, 8.888, 10.579], [7.738, 8.072, 11.794], [2.188, 4.072, 10.906], [3.441, 4.571, 10.059], [5.025, 7.752, 8.621], [9.002, 6.321, 5.392], [6.151, 1.996, 10.322], [10.246, 2.674, 7.934], [1.092, 0.117, 10.957], [6.013, 2.256, 8.767], [0.673, 7.466, 12.561], [3.163, 4.462, 7.173], [10.422, 2.611, 9.587], [8.123, 7.182, 14.674], [6.234, 10.094, 11.126], [3.552, 1.296, 5.852], [1.809, 5.321, 6.87], [2.873, 1.752, 14.224], [9.44, 5.14, 6.42], [1.423, 5.681, 8.424], [2.34, 0.419, 6.486], [0.493, 3.714, 15.12], [8.935, 7.883, 5.752], [7.305, 10.165, 7.338], [1.274, 9.274, 10.04], [1.978, 4.25, 14.619], [4.047, 4.688, 8.565], [1.264, 8.144, 6.251], [5.156, 1.198, 7.87], [0.493, 4.634, 6.15], [6.187, 7.932, 9.699], [6.477, 1.114, 11.67], [9.338, 3.452, 10.349], [9.471, 5.82, 7.898], [0.996, 1.225, 6.08], [10.416, 8.448, 5.347], [9.214, 5.676, 12.257], [2.024, 6.709, 6.004], [6.22, 2.295, 5.742], [6.49, 9.203, 6.289], [7.465, 2.416, 8.058], [5.609, 8.139, 7.145], [10.271, 6.93, 10.118], [2.268, 9.375, 5.964], [0.025, 1.1, 10.301], [5.518, 10.246, 5.555], [4.02, 5.24, 23.509], [2.754, 5.431, 19.341], [6.504, 10.489, 21.742], [7.979, 3.489, 23.128], [9.154, 7.119, 19.42], [2.673, 8.525, 18.908], [-0.18, 5.001, 15.852], [1.255, 3.486, 21.743], [4.022, 8.738, 23.506], [6.502, 3.49, 21.746], [9.227, 3.498, 21.541], [4.023, 1.739, 23.506], [7.044, 4.511, 13.515], [5.39, 5.24, 22.036], [3.98, 10.491, 21.549], [5.222, 6.94, 17.875], [-0.081, 1.622, 19.877], [1.255, 6.986, 21.745], [1.58, 1.734, 23.556], [9.274, 1.741, 23.495], [0.74, 2.347, 16.003], [0.141, 5.236, 22.028], [7.97, 7.282, 17.517], [6.834, 8.74, 23.557], [1.579, 5.234, 23.558], [2.54, 10.686, 17.61], [7.569, 3.377, 17.849], [5.094, 10.645, 17.859], [1.124, 1.769, 18.165], [0.144, 8.735, 22.025], [3.976, 6.991, 21.55], [5.206, 5.198, 19.852], [5.148, 8.812, 19.807], [7.637, 10.562, 17.882], [6.482, 1.726, 18.403], [0.259, 8.093, 15.602], [9.348, 6.84, 16.058], [0.145, 1.735, 22.025], [6.835, 1.738, 23.556], [5.756, 8.901, 16.091], [7.879, 1.735, 19.803], [6.495, 8.863, 18.069], [3.7, 3.471, 19.4], [1.58, 8.737, 23.556], [1.53, 10.155, 15.419], [6.504, 6.989, 21.746], [1.257, 10.487, 21.74], [8.927, 3.544, 19.463], [0.115, 7.145, 17.894], [7.887, 5.376, 19.349], [9.273, 5.242, 23.502], [9.114, 10.438, 19.426], [9.275, 8.738, 23.497], [7.98, 6.987, 23.129], [3.975, 3.494, 21.551], [9.227, 6.99, 21.54], [6.833, 5.239, 23.559], [2.725, 3.485, 23.135], [7.981, 10.488, 23.126], [5.392, 1.738, 22.034], [9.23, 10.49, 21.54], [2.727, 10.485, 23.132], [7.852, 8.716, 19.614], [6.326, 5.035, 18.076], [2.594, 1.67, 19.671], [3.92, 7.029, 19.472], [2.727, 6.985, 23.135], [5.393, 8.74, 22.034], [3.712, 10.48, 19.363], [5.115, 1.689, 19.92], [-0.157, 5.28, 19.903], [1.267, 8.961, 17.272], [5.975, 5.218, 15.998], [8.694, 3.443, 12.369], [5.107, 3.369, 17.98], [4.933, 7.213, 15.778], [3.054, 8.081, 16.046], [7.897, 1.466, 12.273], [-0.029, 10.432, 17.834], [1.203, 5.178, 11.496], [5.355, 6.415, 13.89], [2.387, 3.371, 17.866], [3.921, 10.245, 15.824], [3.587, 0.597, 12.563], [7.508, 6.606, 12.986], [-0.216, 3.364, 18.089], [10.301, 2.99, 13.832], [-0.146, 8.777, 19.941], [1.049, 5.104, 18.073], [1.802, 8.402, 14.026], [0.856, 1.104, 14.396], [3.673, 9.562, 13.71]]}, "run_times": ["melt and quench of 2 cells with the learned potential PET-MAD, 64 runs (164 atoms): 2,066 to 5,312 s each on 4 vCPUs (AMD EPYC, Intel Xeon).", "r²SCAN relaxation, 128 runs (164 atoms): 88 to 698 s each on 16 vCPUs (AMD EPYC, Intel Xeon).", "HSE06 single point, 4 runs (164 atoms): 453 to 908 s each on 16 vCPUs (AMD EPYC, Intel Xeon)."]}